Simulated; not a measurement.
{"formula": "BaMnSe3", "space_group": "C2/c", "property": "electric field gradients and quadrupole couplings", "method": {"name": "r²SCAN+rVV10", "program": "dft", "known_error": "In our tests on 74 crystals, none a known magnet or with a U, 83 quadrupole couplings lay typically 10% from the measured ones, but small ones can be far off, and in four salts with nearly degenerate d orbitals Fe's Mössbauer splittings were mostly 1.6 to 3 times too large."}, "notes": ["The gradients are for atoms at rest. Vzz is the tensor's principal value of largest size. A coupling is the size of eQVzz/h, for the isotope's tabulated quadrupole moment Q (Stone, IAEA, INDC(NDS)-0833, 2021). A site's number counts its element's sites in the structure's order.", "The gradients are those of the magnetic state, whose order, uneven filling of the orbitals or slight distortion can give a site a gradient or an asymmetry that the structure's symmetry forbids. Where it makes a site's atoms differ, the largest is given. An NQR line leaves out the hyperfine field of that order, which would split it.", "The remaining notes are on the crystal's structure and ground state.", "r²SCAN+rVV10 can choose the wrong magnetic order, or give one to a crystal that really has none."], "caution": "The crystal's structure or ground state is in some doubt; see the notes after the results.", "structure": {"cell": {"a": 6.94, "b": 11.936, "c": 6.115, "beta": 97.02}, "sites": [["Ba", "4e", 0, 0.3296, 0.25], ["Mn", "4a", 0, 0, 0], ["Se", "4e", 0, 0.8345, 0.25], ["Se", "8f", 0.2476, 0.0797, 0.2839]], "relaxed_in": "r²SCAN+rVV10", "starting_structure": "a calculated one from the Open Quantum Materials Database"}, "values": {"sites": {"Ba": {"Vzz_1e21_V_per_m2": 8.09, "asymmetry": 0.05, "isotope": "137Ba", "quadrupole_coupling_size_MHz": 46.1, "highest_NQR_line_MHz": 23.1}, "Mn": {"Vzz_1e21_V_per_m2": -1.4, "asymmetry": 0.66, "Vzz_axis": "at 19° to its shortest bond (to Se)", "isotope": "55Mn", "quadrupole_coupling_size_MHz": 11.2, "highest_NQR_line_MHz": 3.13}, "Se1": {"Vzz_1e21_V_per_m2": -20.7, "asymmetry": 0.39}, "Se2": {"Vzz_1e21_V_per_m2": -19.5, "asymmetry": 0.31}}}, "ground_state": {"method": "r²SCAN+rVV10", "program": "dft", "energy_above_hull_meV_per_atom": 26, "magnetic_order": "antiferromagnetic"}, "notes_on_the_results": {"notes": ["By Löwdin's projections, Mn's d orbitals hold 5.46 electrons, and dxy + dx²−y² − (dxz + dyz)/2 − dz² is −0.04, with z along the axis of Vzz. These counts move charge from anions to cations, so they compare only between sites with like neighbours, and to about 0.03 electron. A positive imbalance makes Vzz more positive, but uneven p orbitals, which aren't counted, often outweigh it.", "The remaining notes are on the crystal's structure and ground state.", "Calculated moments can open a gap as narrow as this crystal's in one that is really a metal, as r²SCAN's do in TaSe₂, though a real gap may also be wider."]}, "run_times": {"this_property": ["r²SCAN+rVV10 single point with electric field gradients (20 atoms, 80 k-points, spin-polarised): 42 s on 16 vCPUs (AMD EPYC).", "r²SCAN+rVV10 single point (20 atoms, 80 k-points, spin-polarised): 56 s on 16 vCPUs (AMD EPYC).", "Together these used 26 vCPU-minutes."]}}